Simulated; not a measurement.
{"formula": "CsRbAu2Se2", "space_group": "Amm2", "property": "effective masses", "method": {"name": "r²SCAN+rVV10 without spin–orbit coupling or phonons, as the bare bands' conductivity masses, averaged over each edge's carriers at 300 K", "program": "The DFT code and BoltzTraP2 26.3.1", "known_error": "In our tests against HSE06 with spin–orbit coupling, r²SCAN's mean masses were 8% off for the electrons of 12 semiconductors and 13% off for the holes of nine, which were mostly too light."}, "notes": ["A carrier's mass is the harmonic mean over directions.", "The distance to the next band is the least at one k-point, among the states within 0.1 eV of the edge.", "Spin–orbit coupling on its heavy atoms can change the masses markedly.", "Coordinates of k are in the reciprocal axes of the conventional cell.", "The remaining notes are on the crystal's structure and ground state.", "The gap in r²SCAN+rVV10 is typically 20 to 30% too narrow, by our tests."], "values": {"electron_mass_mₑ": 0.42, "electron_masses_by_direction_mₑ": {"along a": 0.29, "along c": 0.35, "along b": 1.2}, "electron_density_of_states_mass_mₑ": 0.72, "effective_density_of_conduction_states_at_300_K_per_cm3": 1.5e+19, "conduction_bottom_at": "near k = (0, 0, 0.13)", "distance_to_the_next_conduction_band_eV": 0.18, "hole_mass_mₑ": 0.94, "hole_masses_by_direction_mₑ": {"along a": 0.57, "along b": 0.91, "along c": 3.0}, "hole_density_of_states_mass_mₑ": 1.1, "effective_density_of_valence_states_at_300_K_per_cm3": 2.7e+19, "valence_top_at": "zone-boundary point k = (0, 0, 1)", "distance_to_the_next_valence_band_eV": 1.1}, "structure": {"cell": {"a": 6.739, "b": 6.921, "c": 8.54}, "sites": [["Cs", "2a", 0, 0, 0], ["Rb", "2b", 0.5, 0, 0.2608], ["Au", "4c", 0.2492, 0, 0.6236], ["Se", "2a", 0, 0, 0.4171], ["Se", "2b", 0.5, 0, 0.8285]], "relaxed_in": "r²SCAN+rVV10", "starting_structure": "a calculated one from the Open Quantum Materials Database"}, "ground_state": {"method": "r²SCAN+rVV10", "program": "dft", "energy_above_hull_meV_per_atom": 6, "magnetic_order": "none"}, "run_times": {"this_property": ["r²SCAN+rVV10 single point with band energies, 3 runs (6 atoms, 60 k-points): from 9 s (bands at 1 k-point) to 17 s (bands at 62 k-points) on 4 vCPUs, summing to 42 s.", "r²SCAN+rVV10 single point with band energies, 4 runs (6 atoms, 60 k-points): from 10 s to 17 s (both of those: bands at 320 k-points) on 16 vCPUs, summing to 51 s.", "BoltzTraP2, band interpolation and Boltzmann transport (6 atoms, 4 bands, 412 irreducible k-points): 26 s on 4 vCPUs (Intel Xeon).", "Together these used 18 vCPU-minutes."]}}